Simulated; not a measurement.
{"formula": "GeAs4Se8", "space_group": "F-43m", "property": "band gap", "method": {"name": "HSE06, without phonons or spin–orbit coupling, but for the values that name the coupling", "program": "dft"}, "structure": {"cell": {"a": 10.975}, "sites": [["Ge", "4a", 0, 0, 0], ["As", "16e", 0.3858, 0.3858, 0.3858], ["Se", "16e", 0.1242, 0.1242, 0.1242], ["Se", "16e", 0.6191, 0.6191, 0.6191]], "relaxed_in": "r²SCAN+rVV10", "starting_structure": "a calculated one from the Open Quantum Materials Database"}, "values": {"band_gap_eV": 0.89, "gap_type": "indirect", "valence_top_at": "X", "conduction_bottom_at": "L", "least_direct_gap_eV": 1.49, "least_direct_gap_at": "L", "band_gap_with_spin_orbit_eV": 0.86}, "ground_state": {"method": "r²SCAN+rVV10", "program": "dft", "energy_above_hull_meV_per_atom": 47, "band_gap_eV": 0.55, "magnetic_order": "none"}, "notes_on_the_results": {"notes": ["The gap with spin–orbit coupling is HSE06's, less the 0.03 eV that the coupling takes from the gap in r²SCAN on this structure."], "on_the_method": {"known_error": "In our tests on 27 semiconductors to which it gave under 1 eV, HSE06 missed the measured gap by 0.2 eV on average."}}, "run_times": {"this_property": ["HSE06 single point (13 atoms, 4×4×4 k-mesh): 31 s on 16 vCPUs (AMD EPYC).", "r²SCAN single point, 2 runs (13 atoms): 5 s (3×3×3 k-mesh) and 12 s (5×5×5 k-mesh) on 4 vCPUs (Intel Xeon).", "r²SCAN single point with band energies, 2 runs (13 atoms, 4×4×4 k-mesh): 18 s (bands at 21 k-points) and 29 s (bands at 34 k-points) on 4 vCPUs.", "r²SCAN+SOC single point with band energies (13 atoms, 4×4×4 k-mesh, with a search for the band edges): 2.4 min on 16 vCPUs (AMD EPYC).", "Together these used 51 vCPU-minutes.", "Of these, the runs added for a study of the band edges with spin–orbit coupling used 43 vCPU-minutes."]}}